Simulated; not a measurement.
{"formula": "VRhB3", "space_group": "Cmcm", "property": "orbital make-up of the electronic states", "method": {"name": "r²SCAN, with Löwdin's projections of the states", "program": "our DFT code", "known_error": "In our tests on 61 crystals, our DFT code and VASP agreed within 0.05 eV on a centre and 1 point on a share nine times in ten, but another choice of orbitals often changes a share by 10 to 60% of itself, and typically moves a centre by 0.1 eV, or by 0.3 for an early metal's d and 0.7 for a metal's p."}, "notes": ["Our DFT code projects the states on free atoms' orbitals, made orthogonal by Löwdin's method, and our own script averages over energy, so counts and shares are approximate.", "A shell's centre is the mean energy of the middle 80% of its filled states, over all its element's atoms, and its marks are the means around their 10% and 90% points. Its count includes its share of the bonds, so a formally empty shell has one too.", "Energies are from the Fermi level, and states are counted down to −12 eV, or −17 for V 3d and B 2p. A shell may have gaps between its marks, so its centre is a mean and needn't be a level. Weight in a distant band can pull a mark far out, and the centre too.", "Densities of states are of both spins, and are converged to about 5%, except beside narrow peaks and in dips. Those at the Fermi level are averaged over about 0.1 eV, so beside a steep edge they take in its tail.", "The rest of the states lies in shells that aren't named, such as most elements' outer s, or in no orbital, as between the atoms. Most metals' empty p shells aren't projected on, so their neighbours' counts and shares take in part of that weight."], "values": {"filled_shells": {"V 3d": {"electrons_per_atom": 3.9, "centre_eV": -3.05, "lower_mark_eV": -7.6, "upper_mark_eV": -0.4}, "Rh 4d": {"electrons_per_atom": 8.1, "centre_eV": -3.85, "lower_mark_eV": -7.2, "upper_mark_eV": -1.1}, "B 2p": {"electrons_per_atom": 2.5, "centre_eV": -6.03, "lower_mark_eV": -10.6, "upper_mark_eV": -2.6}}, "states_at_the_fermi_level_per_eV_per_atom": 0.3, "mean_states_per_eV_per_atom_in_ranges_from_the_fermi_level": {"−1.5 to 0 eV": 0.37, "−0.3 to 0 eV": 0.27, "0 to 0.3 eV": 0.3, "0 to 1.5 eV": 0.55}, "shares_at_the_fermi_level_percent": {"V 3d": 68, "Rh 4d": 20, "B 2p": 10, "the rest": 2}, "states_at_the_fermi_level_per_eV_per_atom_of_its_element": {"V 3d": 1.03, "Rh 4d": 0.3, "B 2p": 0.051}}, "structure": {"cell": {"a": 3.128, "b": 18.052, "c": 3.046}, "sites": [["V", "4c", 0, 0.0709, 0.25], ["Rh", "4c", 0, 0.7993, 0.25], ["B", "4c", 0, 0.3811, 0.25], ["B", "4c", 0, 0.4764, 0.25], ["B", "4c", 0, 0.6729, 0.25]], "relaxed_in": "r²SCAN", "starting_structure": "a calculated one from the Open Quantum Materials Database"}, "ground_state": {"method": "r²SCAN", "program": "our DFT code", "energy_above_hull_meV_per_atom": 48, "magnetic_order": "none"}, "notes_on_the_results": {"notes": ["Within 1.5 eV of the Fermi level the density of states, per eV and atom and averaged over about 0.1 eV, is highest (1.14) at +1.25 eV. Within 1.5 eV of the Fermi level it is lowest (0.24) at −0.25 eV."]}, "run_times": {"this_property": ["Our DFT code, r²SCAN single point with density of states (10 atoms, 12×12×12 k-mesh, 9,702-point k-mesh for the density of states): 36 s on 16 vCPUs (AMD EPYC)."]}}